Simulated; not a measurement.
{"material": "amorphous SiO₂/largely crystalline HfO₂ with an oxide layer of 75% Ag and 25% B", "family": "dipole layers between amorphous silica and largely crystalline hafnia", "design": {"dopant": "B", "codopant": "Ag", "share": 75}, "added_cations_1e14_per_cm2": {"Ag": 5.44, "B": 1.81}, "method": "Learned potentials made this structure. NEP89 quenched the two films, and PET-MAD relaxed them, and then, with every mass set to 25 u, melted the middle of the stack at 5000 K, held it at 3200 K for 4.5 ps, cooled it to 1400 K in 9 ps and then to 100 K, and relaxed it. r²SCAN at 500 eV (PAW, Γ point, dipole correction) then relaxed it for up to 12 steps, towards 0.12 eV/Å. Atoms tagged 0 stayed where the potentials put them, and those tagged 2 moved as one body. The undoped stacks' and crystalline oxides' values were calculated beforehand in the DFT code, with the same PAW files. A threshold shift is the vacuum step of a blank, which is the same stack with a layer of HfO₂, less this stack's.", "check_against_measurements": "This method missed its check: for six elements, differences between mean shifts were 0.32 V off, where 0.25 was allowed and predicting no change gives 0.44. That supports a large change's direction, and not its size. The other quantities are unchecked. No measured shift was compared for Ag. No measured shift was compared for B.", "limits": "There is no silicon channel, gate metal or fixed charge, and the layer was put at the interface by hand. The potentials have no explicit long-range electrostatics. PET-MAD's energies favour large dipoles more than r²SCAN's do, so it probably exaggerates differences between layers. The slab's free faces can set its gap. The melt's height is fixed by an assumed volume for each oxide, which the added thickness mostly repeats.", "note": "This is one small glass. Its step scatters from glass to glass by 0.6 to 1.2 V, depending on the layer, so only the mean of many is a prediction. A state's shares are as the DFT code divides it among the atoms, and another division would give other shares.", "zero_of_the_shifts": "The blank only adds HfO₂ to HfO₂, which should shift nothing, yet its vacuum step lies 0.26 ± 0.05 V from that of the stack with no layer, for an unknown cause. So the zero of these shifts is unsure by about that much, and those from the blank were mostly more negative than the measured ones.", "threshold_shift_of_all_cells_V": {"mean": -0.777, "standard_error": 0.094, "cells": 124, "mean_from_the_stack_with_no_layer": -0.51}, "r2SCAN": {"vacuum_step_hafnia_less_silica_eV": -1.198, "slab_gap_eV": 1.58, "highest_filled_state_shares": {"Si": 0.0, "O": 0.39, "Hf": 0.02, "Ag": 0.59, "B": 0.01}, "lowest_empty_state_shares": {"Si": 0.01, "O": 0.33, "Hf": 0.03, "Ag": 0.63, "B": 0.0}, "threshold_shift_V": -0.597, "largest_force_left_eV_per_angstrom": 0.089, "dopants": {"Ag": {"effective_coordination_number": 2.27, "oxygen_bond_angstrom": 2.241, "share_of_its_oxygens_on_Si": 0.09, "share_of_its_oxygens_on_Hf": 0.91}, "B": {"effective_coordination_number": 3.0, "oxygen_bond_angstrom": 1.38, "share_of_its_oxygens_on_Si": 0.0, "share_of_its_oxygens_on_Hf": 0.83}}, "Si_O_Si_bridges": 47, "oxygens_on_one_Si": 2, "O_O_bonds": 0}, "structure_from_the_learned_potentials": {"cell_angstrom": [10.5, 10.5, 28.0], "elements": "Si O O Si O O Si O O O O O O O O O O O Si Si O Si O O O O Si Si O O Si O O Si Si O Si O Si Si O O O O Si Si O O O O O O O Si Si O O O Si Si Si O O Si O O O Si O O O Si O O O O Hf O O O O Hf O O O O Hf O O O O O O Hf O Hf O O Hf O O O O Hf Hf Hf Hf Hf O Hf Hf Hf Hf O Hf Hf Hf O Hf O O O O Hf O Hf O O O O O O O O O O Hf O O Hf O Hf O O O Ag O Ag O Ag B B O Ag O Ag Ag O", "tags": "00100110100011011001000010011011101100100111100001101101110010010111010111121121111211222212122221221222112121112122112211122111221212221122211211111111111111", "positions_angstrom": [[9.808, 4.388, 5.802], [6.827, 3.411, 7.596], [9.721, 6.619, 11.804], [0.954, 9.727, 6.25], [6.502, 7.398, 5.254], [4.692, 6.785, 9.849], [3.007, 4.504, 8.957], [2.878, 5.903, 8.158], [8.494, 7.534, 9.607], [0.759, 0.532, 5.264], [5.803, 4.938, 5.806], [9.678, 7.114, 7.258], [4.389, 6.16, 12.575], [1.108, 0.311, 17.309], [9.866, 4.404, 7.417], [2.962, 8.375, 8.856], [9.732, 1.27, 11.717], [4.779, 7.23, 7.091], [6.358, 0.833, 6.238], [8.728, 0.204, 10.967], [8.28, 4.0, 5.408], [10.03, 7.358, 5.695], [0.396, 3.266, 5.31], [7.738, 0.859, 7.137], [6.01, 1.937, 9.517], [0.888, 8.255, 5.569], [6.811, 3.658, 6.0], [9.619, 7.89, 10.727], [2.397, 9.86, 10.956], [4.859, 0.7, 6.954], [0.115, 4.027, 8.777], [2.491, 7.239, 11.211], [6.361, 2.744, 12.018], [3.263, 0.778, 7.388], [5.822, 3.419, 8.874], [3.189, 4.784, 10.551], [3.914, 7.117, 8.434], [10.159, 9.804, 7.272], [5.95, 1.487, 11.068], [6.037, 6.415, 6.449], [4.265, 3.652, 8.415], [0.287, 3.87, 11.966], [4.418, 0.997, 11.352], [1.676, 3.712, 8.576], [3.763, 6.219, 11.129], [0.844, 1.93, 6.115], [7.196, 6.24, 7.608], [6.655, 10.052, 5.257], [10.175, 5.834, 5.128], [1.805, 1.869, 11.072], [10.432, 5.319, 9.762], [2.39, 1.992, 6.678], [0.494, 8.306, 10.006], [2.962, 0.827, 10.592], [7.415, 8.677, 5.651], [9.062, 9.196, 11.539], [10.134, 2.776, 9.701], [3.192, 0.946, 8.996], [9.21, 0.554, 7.784], [8.287, 7.394, 8.026], [0.28, 2.415, 11.16], [6.299, 2.237, 5.393], [8.869, 8.301, 5.007], [2.094, 8.448, 10.234], [10.222, 1.77, 7.314], [6.177, 4.459, 10.089], [7.143, 0.399, 11.318], [6.887, 4.225, 11.551], [7.6, 8.695, 7.293], [8.987, 0.29, 9.37], [2.43, 9.941, 6.918], [9.874, 5.054, 11.265], [4.407, 10.404, 17.301], [5.882, 7.082, 15.157], [10.018, 9.646, 15.289], [6.218, 9.049, 22.982], [6.454, 4.406, 17.503], [2.725, 0.14, 19.343], [2.72, 9.052, 22.984], [3.906, 3.901, 14.188], [9.6, 7.994, 18.933], [9.679, 9.596, 17.265], [3.952, 7.859, 16.973], [4.464, 6.646, 20.979], [4.414, 5.084, 17.418], [6.194, 5.534, 19.31], [4.463, 2.648, 22.556], [9.716, 6.61, 22.941], [0.966, 9.371, 21.171], [2.716, 3.797, 22.993], [8.456, 3.454, 18.403], [6.214, 1.355, 22.927], [6.027, 2.529, 18.202], [2.717, 10.486, 21.45], [0.959, 1.4, 20.971], [6.218, 10.486, 21.454], [4.462, 1.396, 20.97], [6.339, 4.084, 15.552], [9.718, 10.49, 21.457], [9.718, 9.054, 22.988], [9.787, 5.269, 19.272], [4.467, 9.369, 21.165], [7.967, 1.399, 20.974], [4.468, 7.902, 22.56], [1.112, 1.492, 18.865], [7.856, 1.47, 18.779], [0.964, 2.648, 22.561], [2.45, 4.287, 17.54], [6.211, 3.797, 22.983], [0.875, 6.897, 18.822], [7.761, 7.131, 18.773], [5.278, 5.33, 14.215], [7.969, 7.902, 22.561], [5.928, 7.984, 18.567], [6.215, 5.237, 21.46], [2.715, 5.238, 21.466], [4.331, 6.695, 18.782], [7.842, 5.851, 17.272], [0.967, 7.904, 22.566], [9.714, 1.358, 22.931], [7.856, 8.531, 17.084], [6.012, 10.101, 15.054], [2.661, 7.961, 19.17], [9.716, 5.24, 21.467], [7.97, 6.648, 20.978], [2.642, 9.298, 17.679], [9.737, 0.468, 19.253], [6.287, 0.269, 19.368], [7.967, 4.122, 21.173], [7.97, 9.371, 21.168], [2.633, 5.432, 19.343], [2.717, 6.609, 22.937], [2.631, 1.852, 14.058], [2.712, 1.355, 22.921], [0.966, 4.124, 21.178], [6.22, 6.606, 22.931], [5.819, 8.654, 16.477], [0.92, 8.312, 17.272], [4.462, 4.119, 21.168], [7.965, 2.651, 22.56], [9.714, 3.799, 22.993], [4.549, 1.225, 18.788], [0.351, 3.322, 18.344], [0.962, 6.651, 20.983], [8.353, 0.71, 17.09], [6.446, 1.869, 15.399], [1.097, 5.71, 17.218], [8.09, 10.037, 14.603], [2.922, 2.544, 18.534], [1.043, 0.553, 14.689], [2.934, 3.055, 14.66], [9.692, 4.034, 18.642], [2.278, 3.426, 15.806], [9.718, 6.502, 16.221], [6.734, 5.174, 12.836], [4.26, 0.568, 14.363], [7.645, 7.403, 13.676], [8.446, 4.34, 11.21]]}, "structure_after_r2SCAN": {"cell_angstrom": [10.5, 10.5, 28.0], "elements": "Si O O Si O O Si O O O O O O O O O O O Si Si O Si O O O O Si Si O O Si O O Si Si O Si O Si Si O O O O Si Si O O O O O O O Si Si O O O Si Si Si O O Si O O O Si O O O Si O O O O Hf O O O O Hf O O O O Hf O O O O O O Hf O Hf O O Hf O O O O Hf Hf Hf Hf Hf O Hf Hf Hf Hf O Hf Hf Hf O Hf O O O O Hf O Hf O O O O O O O O O O Hf O O Hf O Hf O O O Ag O Ag O Ag B B O Ag O Ag Ag O", "tags": "00100110100011011001000010011011101100100111100001101101110010010111010111121121111211222212122221221222112121112122112211122111221212221122211211111111111111", "positions_angstrom": [[9.808, 4.388, 5.802], [6.827, 3.411, 7.596], [9.781, 6.641, 11.777], [0.954, 9.727, 6.25], [6.502, 7.398, 5.254], [4.665, 6.765, 9.851], [2.989, 4.49, 8.928], [2.878, 5.903, 8.158], [8.495, 7.53, 9.607], [0.759, 0.532, 5.264], [5.803, 4.938, 5.806], [9.678, 7.114, 7.258], [4.263, 6.136, 12.543], [0.825, 0.192, 16.918], [9.866, 4.404, 7.417], [2.977, 8.388, 8.84], [9.701, 1.295, 11.703], [4.779, 7.23, 7.091], [6.358, 0.833, 6.238], [8.725, 0.206, 10.953], [8.28, 4.0, 5.408], [10.03, 7.358, 5.695], [0.396, 3.266, 5.31], [7.738, 0.859, 7.137], [6.005, 1.916, 9.482], [0.888, 8.255, 5.569], [6.811, 3.658, 6.0], [9.636, 7.905, 10.708], [2.4, 9.861, 10.943], [4.859, 0.7, 6.954], [0.115, 4.028, 8.769], [2.424, 7.227, 11.152], [6.415, 2.715, 11.968], [3.263, 0.778, 7.388], [5.818, 3.404, 8.863], [3.132, 4.76, 10.522], [3.914, 7.117, 8.434], [10.159, 9.804, 7.272], [5.954, 1.47, 11.032], [6.037, 6.415, 6.449], [4.265, 3.652, 8.415], [0.28, 3.875, 11.957], [4.41, 1.021, 11.319], [1.665, 3.696, 8.532], [3.686, 6.2, 11.09], [0.844, 1.93, 6.115], [7.196, 6.24, 7.608], [6.655, 10.052, 5.257], [10.175, 5.834, 5.128], [1.771, 1.874, 10.992], [10.46, 5.321, 9.748], [2.39, 1.992, 6.678], [0.482, 8.344, 9.939], [2.948, 0.835, 10.578], [7.415, 8.677, 5.651], [9.094, 9.214, 11.509], [10.103, 2.796, 9.694], [3.195, 0.942, 8.987], [9.21, 0.554, 7.784], [8.287, 7.394, 8.026], [0.259, 2.427, 11.147], [6.299, 2.237, 5.393], [8.869, 8.301, 5.007], [2.077, 8.465, 10.196], [10.222, 1.77, 7.314], [6.18, 4.443, 10.062], [7.129, 0.362, 11.278], [6.885, 4.22, 11.522], [7.6, 8.695, 7.293], [8.986, 0.302, 9.361], [2.43, 9.941, 6.918], [9.894, 5.076, 11.251], [4.135, 10.28, 16.918], [5.642, 6.884, 15.06], [9.773, 9.415, 14.942], [5.935, 8.922, 22.578], [6.252, 4.26, 17.176], [2.44, 0.021, 18.945], [2.437, 8.924, 22.58], [3.723, 3.704, 13.888], [9.348, 7.864, 18.562], [9.416, 9.448, 16.91], [3.661, 7.73, 16.624], [4.182, 6.519, 20.576], [4.16, 4.944, 16.969], [5.913, 5.394, 18.914], [4.18, 2.521, 22.152], [9.433, 6.483, 22.537], [0.684, 9.244, 20.767], [2.433, 3.67, 22.59], [8.182, 3.315, 18.025], [5.931, 1.228, 22.523], [5.755, 2.395, 17.851], [2.434, 10.359, 21.047], [0.676, 1.273, 20.567], [5.936, 10.359, 21.05], [4.179, 1.268, 20.566], [6.193, 3.859, 15.249], [9.435, 10.363, 21.053], [9.435, 8.926, 22.585], [9.511, 5.135, 18.876], [4.184, 9.242, 20.761], [7.684, 1.272, 20.571], [4.185, 7.775, 22.157], [0.835, 1.372, 18.46], [7.575, 1.321, 18.386], [0.681, 2.521, 22.157], [2.188, 4.159, 17.122], [5.928, 3.67, 22.58], [0.615, 6.759, 18.426], [7.509, 7.005, 18.389], [5.061, 5.165, 14.111], [7.686, 7.775, 22.157], [5.648, 7.843, 18.241], [5.932, 5.11, 21.056], [2.432, 5.11, 21.062], [4.054, 6.563, 18.37], [7.638, 5.716, 16.906], [0.684, 7.777, 22.162], [9.432, 1.231, 22.528], [7.576, 8.429, 16.78], [5.799, 9.897, 14.692], [2.39, 7.833, 18.801], [9.434, 5.113, 21.063], [7.687, 6.521, 20.575], [2.363, 9.164, 17.303], [9.458, 0.33, 18.856], [6.006, 0.129, 18.962], [7.684, 3.995, 20.77], [7.688, 9.244, 20.764], [2.366, 5.294, 18.932], [2.434, 6.482, 22.533], [2.424, 1.661, 13.758], [2.43, 1.228, 22.518], [0.683, 3.997, 20.775], [5.937, 6.48, 22.528], [5.545, 8.554, 16.182], [0.659, 8.177, 16.901], [4.179, 3.992, 20.765], [7.682, 2.524, 22.157], [9.431, 3.672, 22.589], [4.271, 1.106, 18.397], [0.071, 3.196, 17.939], [0.68, 6.524, 20.579], [8.09, 0.587, 16.691], [6.38, 1.656, 15.032], [0.825, 5.581, 16.821], [7.867, 9.782, 14.194], [2.642, 2.41, 18.106], [0.803, 0.347, 14.324], [2.704, 2.891, 14.314], [9.42, 3.905, 18.241], [1.962, 3.331, 15.383], [9.478, 6.331, 15.706], [6.611, 5.158, 12.78], [4.068, 0.419, 14.08], [7.56, 7.114, 13.718], [8.443, 4.408, 11.218]]}, "run_times": ["melt and quench of 2 cells with the learned potential PET-MAD, 64 runs (158 atoms): 3,214 to 6,331 s each on 4 vCPUs (AMD EPYC, Intel Xeon).", "r²SCAN relaxation, 126 runs (158 atoms): 135 to 856 s each on 16 vCPUs (AMD EPYC, Intel Xeon).", "HSE06 single point, 4 runs (158 atoms): 378 to 540 s each on 16 vCPUs (AMD EPYC)."]}